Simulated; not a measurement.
{"formula": "EuAlTeO6", "space_group": "P312", "property": "band gap", "method": {"name": "HSE06, without phonons or spin–orbit coupling", "program": "dft", "known_error": "We have no test on trivalent europium, whose empty 4f level may set the gap, and in our tests on three chalcogenides of divalent europium, whose gaps start from 4f levels, HSE06 was 1 to 1.5 eV narrower than the measured gap."}, "notes": ["Spin–orbit coupling, which is left out, splits a partly filled f shell, and may change this gap markedly.", "The remaining notes are on the crystal's structure and ground state.", "r²SCAN puts Eu's filled 4f levels too high, which narrows the gap of a compound of divalent Eu or closes it, and its volume can be 5% too small. It also binds trivalent Eu too weakly, by about 0.6 eV for each Eu atom beyond its usual error, in our test against measurement.", "r²SCAN can choose the wrong magnetic order, or give one to a crystal that really has none."], "caution": "The crystal's structure or ground state is in some doubt; see the notes after the results.", "structure": {"cell": {"a": 5.038, "c": 5.022}, "sites": [["Eu", "1a", 0, 0, 0], ["Al", "1d", "1/3", "2/3", 0.5], ["Te", "1f", "2/3", "1/3", 0.5], ["O", "6l", 0.002, 0.3706, 0.7113]], "relaxed_in": "r²SCAN", "starting_structure": "a calculated one from the Alexandria database"}, "values": {"band_gap_eV": 3.36, "gap_type": "direct", "valence_top_at": "M", "conduction_bottom_at": "M", "least_direct_gap_eV": 3.36, "band_gap_with_spin_orbit_eV": null}, "ground_state": {"method": "r²SCAN", "program": "dft", "energy_above_hull_meV_per_atom": 0, "band_gap_eV": 0.56, "band_gap_with_spin_orbit_eV": 0.56, "magnetic_order": "ferromagnetic", "kind_of_order_is_decided_in_this_method": false}, "notes_on_the_results": {"notes": ["Both edges belong to the majority spin.", "HSE06 with spin–orbit coupling isn't set up here for magnets. The change that the coupling makes in r²SCAN would leave a gap of 3.36 eV, but what it does to this partly filled shell there needn't hold in HSE06.", "The remaining notes are on the crystal's structure and ground state.", "Its Eu has a moment of about 6 μB, which marks it as trivalent, or nearly so. The real trivalent ion has no moment in its ground state, since its orbital moment, which is left out here, cancels its spin. r²SCAN also puts its one empty majority-spin 4f level at or just above the Fermi level, which closes any real gap or makes it far too narrow.", "The magnetic order is undecided, since the lowest states are too close to rank with confidence.", "A distortion to a lower symmetry strains the crystal by up to 0.7% and shifts atoms by up to 0.01 Å, which is averaged out in the structure that is given."]}, "run_times": {"this_property": ["HSE06 single point with band energies (9 atoms, 4×4×4 k-mesh, bands at 6 k-points, spin-polarised): 35 s on 16 vCPUs (AMD EPYC)."]}}